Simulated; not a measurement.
{"formula": "PtRhSnO6", "space_group": "P4_2nm", "property": "a calculation that gave no result", "of": {"calculation": "magnetocrystalline anisotropy", "settings": {"functional": "r2SCAN", "self-consistent": false}}, "method": {"name": "magnetocrystalline anisotropy, for the crystal as relaxed in r²SCAN", "program": "dft"}, "notes": ["The remaining notes are on the crystal's structure and ground state.", "The magnetic orders were compared without spin–orbit coupling, which is strong on Rh, and can change which is lowest.", "r²SCAN can choose the wrong magnetic order, or give one to a crystal that really has none."], "caution": "The crystal's structure or ground state is in some doubt; see the notes after the results.", "structure": {"cell": {"a": 4.592, "c": 9.511}, "sites": [["Pt", "2a", 0, 0, 0], ["Rh", "2a", 0, 0, 0.3359], ["Sn", "2a", 0, 0, 0.6669], ["O", "4c", 0.1866, 0.1866, 0.1681], ["O", "4c", 0.1942, 0.1942, 0.4991], ["O", "4c", 0.1967, 0.1967, 0.8362]], "relaxed_in": "r²SCAN", "starting_structure": "a calculated one from the Alexandria database"}, "ground_state": {"method": "r²SCAN", "program": "dft", "energy_above_hull_meV_per_atom": 48, "magnetic_order": "antiferromagnetic", "kind_of_order_is_decided_in_this_method": false}, "notes_on_the_results": {"notes": ["The anisotropy is not settled, since the spins' response to spin–orbit coupling could not be solved in second variation. Self-consistent runs, which don't need that response, weren't made.", "The remaining notes are on the crystal's structure and ground state.", "The magnetic order is undecided, since the lowest states are too close to rank with confidence.", "The gap depends on the order: in r²SCAN and on the same k-points, another state, with a net moment of 1.0 μB per formula unit, has a gap that is 0.12 eV narrower.", "The ground state's band edges weren't searched for again with spin–orbit coupling, so its gap with that may be too wide.", "Without a U, the gap in r²SCAN of a compound with moments on an open d shell can be several times too narrow."]}, "run_times": {"this_calculation": ["r²SCAN single point with force-theorem magnetic anisotropy, stopped by an error (36 atoms, 75 k-points, spin-polarised): 2.1 min on 16 vCPUs (Intel Xeon).", "r²SCAN single point (36 atoms, 75 k-points, spin-polarised): 65 s on 16 vCPUs (Intel Xeon).", "pymatgen, Ewald sums of magnetic dipoles: 1 s on 4 vCPUs (AMD EPYC).", "Together these used 52 vCPU-minutes."]}}